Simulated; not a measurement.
{"formula": "Cs4MnSbCl12", "space_group": "P4/mmm", "property": "refractive index and optical absorption", "method": {"name": "r²SCAN+U+rVV10 by independent particles, moved to HSE06's gap, without excitons, local fields, phonons or spin–orbit coupling", "program": "dft", "known_error": "We have no test on magnets, and in our tests on 54 other crystals with direct gaps over 1.2 eV, it missed the refractive index measured below the gap by 3% on average."}, "notes": ["HSE06 can hold up moments and open a false gap in a compound that is really a metal, as many with one d electron or a mixed valence are.", "The onsets share the error of HSE06's gap. In our tests on 44 magnetic insulators of 3d metals, HSE06 missed the measured gap, mostly an edge of absorption, by 0.7 eV on average, and was usually too wide.", "The remaining notes are on the crystal's structure and ground state.", "In our tests on five chlorides and bromides, the gap in r²SCAN with a U was up to 1.5 eV too narrow.", "r²SCAN+U+rVV10 can choose the wrong magnetic order, or give one to a crystal that really has none."], "caution": "Some of these results are doubtful; see the notes after them.", "structure": {"cell": {"a": 7.315, "c": 9.98}, "sites": [["Cs", "4i", 0, 0.5, 0.2269], ["Mn", "1a", 0, 0, 0], ["Sb", "1d", 0.5, 0.5, 0.5], ["Cl", "2g", 0, 0, 0.2312], ["Cl", "2h", 0.5, 0.5, 0.2609], ["Cl", "4j", 0.238, 0.238, 0], ["Cl", "4k", 0.2669, 0.2669, 0.5]], "relaxed_in": "r²SCAN+U+rVV10 (U = 1.7 eV on Mn)", "starting_structure": "a guess, made by putting other elements into another crystal's structure, and relaxing or resizing it with learned potentials"}, "values": {"refractive_index_at_long_wavelengths": 1.91, "electronic_permittivity": 3.65, "refractive_index_at_589_nm": 1.96, "refractive_index_at_589_nm_by_polarisation": {"across c": 1.92, "along c": 2.04}, "birefringence_at_long_wavelengths": 0.095, "birefringence_at_589_nm": 0.126, "abbe_number": null, "onset_of_direct_absorption_at_1_per_μm_eV": 1.03, "onset_above_band_gap_eV": 0.12, "onset_of_direct_absorption_at_10_per_μm_eV": 2.36, "direct_absorption_at_589_nm_per_μm": 0.66, "efficiency_of_an_ideal_solar_cell_0.5_μm_thick_by_direct_absorption_percent": 15.4}, "ground_state": {"method": "r²SCAN+U+rVV10", "program": "dft", "energy_above_hull_meV_per_atom": 0, "magnetic_order": "antiferromagnetic"}, "notes_on_the_results": {"notes": ["Every transition is moved up by 0.77 eV, which makes the least direct gap 0.98 eV, as in HSE06. The band gap in HSE06 is 0.91 eV, and without phonons nothing is absorbed between the two. The calculated cell, of 36 atoms, is nearly 8 copies of a smaller one, whose bands it folds together, so the least direct gap here may be an indirect gap of that smaller cell.", "The transition across r²SCAN+U+rVV10's least direct gap is forbidden or nearly so: its Kane energy 2|p|²/m is under 0.01 eV. No transition at that point up to 3.0 eV higher has a mean Kane energy of 1 eV.", "The polarisations' onsets lie close together: their spread, from where one reaches 1 per μm to where all do, is 0.07 eV.", "Up to 8 eV, the mean ε₂, smoothed by 0.1 eV, has 7 peaks, of which the lowest in energy and the most prominent are 1.5 at 1.2 eV, 1.3 at 2.4 eV, 1.9 at 4.3 eV and 3.5 at 7.3 eV.", "Light of 589 nm lies above the direct gap, so the index there is the real part of a complex one, which we haven't tested and which can change fast with the wavelength. The mean index doesn't rise from 656 nm to 486, where it is 1.90 and 1.72, so it has no Abbe number.", "Sunlight (AM1.5G) offers 52.1 mA/cm² above the band gap of 0.91 eV, of which a film 500 nm thick on a mirror, with no reflection at its front, absorbs 27.5 by direct transitions. With only the radiative loss of a perfect absorber with that gap, a film's efficiency would be 15.4%. That is as uncertain as the absorption near the edge.", "The shift exceeds the gap that it corrects, so the strength of the absorption near the edge is uncertain. Where that absorption is strong, the index is uncertain too, even at long wavelengths. In a magnet one shift for all transitions is crude, and those within an ion's own shell, which colour many such crystals, are missing. If p, d or f levels of Sb form a band edge, spin–orbit coupling mixes them, which can brighten a weak or forbidden transition, though not one that parity forbids.", "The remaining notes are on the crystal's structure and ground state.", "The spins lie 7.3 Å or more apart and hardly couple, so they would be paramagnetic at all but the lowest temperatures.", "The ground state's band edges weren't searched for again with spin–orbit coupling, so its gap with that may be too wide."]}, "run_times": {"this_property": ["HSE06 single point with band energies, 3 runs (36 atoms, 4 k-points, bands at 3 k-points, spin-polarised): 26 to 55 s each on 32 vCPUs, summing to 2.2 min.", "PBEsol+U single point, 2 runs (36 atoms, 2 k-points, spin-polarised): 25 to 28 s each on 4 vCPUs (Intel Xeon).", "PBEsol+U search for the lowest filling of the orbitals (36 atoms, 2 k-points, spin-polarised, light settings): 65 s on 4 vCPUs (Intel Xeon).", "r²SCAN+U+rVV10 single point with independent-particle optics (36 atoms, 200 k-points, 100-point k-mesh for the optics, 347 bands, k·p interpolation between the k-points, spin-polarised): 2.8 min on 16 vCPUs (AMD EPYC).", "r²SCAN+U+rVV10 single point with independent-particle optics (36 atoms, 200 k-points, 1 k-point for the optics, 56 empty bands, spin-polarised): 1.7 min on 16 vCPUs (AMD EPYC).", "Together these used 2.5 vCPU-hours."]}}